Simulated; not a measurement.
{"formula": "MnCuAu4", "space_group": "C2/m", "property": "relaxed structure and formation energy", "method": {"name": "r²SCAN", "program": "dft", "known_error": "On magnetic metals in our tests, it missed measured formation enthalpies by 0.08 eV per atom and volumes by 2% on average. Its competing phases and elements may have used any of our builds. Put on one zero, their energies agreed within 0.13 meV per atom in nine of ten, but about one magnetic run in fifty ended in another state."}, "notes": ["A learned potential took the relaxation's first steps, and DFT finished it. No distortion of lower symmetry was looked for, except any that an order of spins or orbitals brings, so the crystal may be unstable against one.", "The values with spin–orbit coupling rest on a further run, with no atom moved and the spins started along c. All the others leave it out.", "The hull is built from a list of measured and predicted phases of these elements, in the same method. Most of those were relaxed by a learned potential and then loosely by DFT, which in a few left the potential's cell as it was.", "In our tests the cohesive energies of 22 transition metals missed by 0.4 eV per atom on average, and a compound carries its elements' errors in proportion.", "The states at the Fermi level are averaged over about 0.1 eV.", "A label such as Au1 counts that element's sites, in the structure's order.", "The formation energy is relative to antiferromagnetic δ-Mn (lower in r²SCAN than its usual form), fcc Cu and fcc Au.", "Our list of phases has no other structure of this formula, so none was compared.", "r²SCAN can give a metal moments that are too large, or that the real one lacks, and can choose the wrong order."], "structure": {"cell": {"a": 9.504, "b": 3.647, "c": 5.896, "beta": 107.75}, "sites": [["Mn", "2a", 0, 0, 0], ["Cu", "2c", 0, 0, 0.5], ["Au", "4i", 0.3391, 0, 0.1736], ["Au", "4i", 0.3462, 0, 0.6668]], "relaxed_in": "r²SCAN", "before_relaxation": {"source": "a calculated one from the Alexandria database", "space_group": "C2/m", "cell": {"a": 9.39, "b": 3.731, "c": 6.03, "beta": 108.53}, "sites": [["Mn", "2a", 0, 0, 0], ["Cu", "2c", 0, 0, 0.5], ["Au", "4i", 0.3384, 0, 0.1724], ["Au", "4i", 0.344, 0, 0.6668]]}}, "values": {"formation_energy_eV_per_atom": -0.151, "energy_above_hull_meV_per_atom": 25, "cohesive_energy_eV_per_atom": 3.62, "band_gap_eV": 0.0, "states_at_fermi_level_per_eV_per_atom": 0.35, "unenhanced_sommerfeld_coefficient_mJ_per_K2_per_mol_of_atoms": 0.81, "density_g_per_cm3": 15.47, "volume_Å3_per_atom": 16.22, "magnetic_order": "antiferromagnetic", "kind_of_order_is_decided_in_this_method": true, "net_moment_μB_per_formula_unit": 0.0, "formation_energy_with_spin_orbit_eV_per_atom": -0.16, "band_gap_with_spin_orbit_eV": 0.0, "states_at_fermi_level_with_spin_orbit_per_eV_per_atom": 0.35, "dimensions_of_bonding": 3, "is_polar": false, "nearest_neighbours_Å": {"Cu–Au": 2.7, "Mn–Au": 2.75}, "neighbours": {"Mn": "10 Au (4 at 2.75, 4 at 2.77 and 2 at 3.07 Å) and 2 Cu at 2.95 Å [cuboctahedron]", "Cu": "10 Au (4 at 2.70, 4 at 2.75 and 2 at 3.13 Å) and 2 Mn at 2.95 Å [cuboctahedron]", "Au1": "2 Cu at 2.75 Å, 3 Mn (2 at 2.77 and 1 at 3.07 Å) and 7 Au at 2.85 to 3.01 Å [cuboctahedron]", "Au2": "3 Cu (2 at 2.70 and 1 at 3.13 Å), 2 Mn at 2.75 Å and 7 Au at 2.85 to 3.01 Å [cuboctahedron]"}, "shortest_distances_of_other_pairs_Å": {"Mn–Mn": 3.65, "Cu–Cu": 3.65}, "lowest_mixture_of_other_formulas": [{"formula": "MnAu4", "space_group": "I4/m", "share_of_atoms": 0.417, "formation_energy_eV_per_atom": -0.199, "structure_is_from": "the Materials Project"}, {"formula": "CuAu", "space_group": "P4/mmm", "share_of_atoms": 0.333, "formation_energy_eV_per_atom": -0.055, "structure_is_from": "the Materials Project"}, {"formula": "MnAu2", "space_group": "I4/mmm", "share_of_atoms": 0.25, "formation_energy_eV_per_atom": -0.299, "structure_is_from": "the Materials Project"}], "energy_above_that_mixture_meV_per_atom": 25}, "run_times": {"relaxation_and_ground_state": ["The learned potential PET-OMat, first guess at the structure, which DFT may not use (6 atoms): 8 s on 4 vCPUs (Intel Xeon).", "r²SCAN single point (6 atoms, 100 k-points, spin-polarised): 13 s on 4 vCPUs (Intel Xeon).", "r²SCAN single point, 11 runs (spin-polarised): from 10 s (6 atoms, 576 k-points, light settings) to 79 s (24 atoms, 200 k-points, light settings) on 16 vCPUs, summing to 4.0 min.", "r²SCAN relaxation, 3 runs (spin-polarised): from 12 s (6 atoms, 450 k-points, 5 steps) to 61 s (12 atoms, 432 k-points, 6 steps) on 16 vCPUs (AMD EPYC), summing to 94 s.", "r²SCAN single point with band energies (12 atoms, 432 k-points, bands at 318 k-points, spin-polarised): 45 s on 16 vCPUs (AMD EPYC).", "r²SCAN single point with density of states (12 atoms, 108 k-points, 864-point k-mesh for the density of states, spin-polarised): 33 s on 16 vCPUs (AMD EPYC).", "r²SCAN+SOC single point with density of states (12 atoms, 108 k-points, 864-point k-mesh for the density of states): 59 s on 16 vCPUs (AMD EPYC).", "Together these used 2.1 vCPU-hours."]}}